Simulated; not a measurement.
{"formula": "Y0.625Bi0.375VO4", "space_group": "I4_1/amd", "property": "random alloy", "of": {"alloy": "Y1-xBixVO4", "x": 0.375}, "method": {"name": "r²SCAN on a special quasirandom cell of 96 atoms, at 0 K and without the entropy of mixing; the gap is HSE06's without spin–orbit coupling, self-consistent on one k-point, plus what a dense mesh adds in the end members, and with degenerate band edges averaged", "program": "Our DFT code, and icet 4.0 for the arrangement"}, "notes": ["The gap with spin–orbit coupling is HSE06's, less the 0.02 eV that the coupling takes from the end members' gaps in r²SCAN, in proportion.", "In our tests two codes' mixing energies differed by up to 1.3 meV per atom, which here would be 0.03 eV in the interaction parameter.", "The distances are means over each shared site's 8 nearest atoms.", "Our list of phases has no other structure of this formula, so none was compared.", "Coordinates of k are in the reciprocal axes of the conventional cell."], "caution": "Some of these results are doubtful; see the notes after them.", "structure": {"origin_choice": 2, "cell": {"a": 7.195, "c": 6.344}, "sites": [[{"Y": 0.625, "Bi": 0.375}, "4a", 0, 0.75, 0.125], ["V", "4b", 0, 0.25, 0.375], ["O", "16h", 0, 0.0672, 0.203]], "relaxed_in": "r²SCAN", "starting_structure": "one between the relaxed YVO4 and BiVO4, both begun in the structure of YVO4, which is a measured one from the Crystallography Open Database"}, "values": {"band_gap_eV": 4.16, "band_gap_with_spin_orbit_eV": 4.14, "gap_type": null, "bowing_at_this_x_eV": null, "end_members_gaps_in_this_structure_eV": {"YVO4": 4.49, "BiVO4": 3.75}, "mixing_energy_meV_per_atom": 3.1, "interaction_parameter_eV_per_shared_site": 0.078, "formation_energy_eV_per_atom": -2.849, "density_g_per_cm3": 5.03, "volume_Å3_per_atom": 13.68, "volume_above_vegards_law_percent": 0.0, "mean_nearest_neighbour_distances_Å": {"Y–O": 2.38, "Bi–O": 2.43}}, "ground_state": {"method": "r²SCAN", "program": "our DFT code", "energy_above_hull_meV_per_atom": 3}, "repeats": [{"of": "a random alloy's supercell", "report": ["Where the record gives no value, any figure that this repeat has for it isn't a value either.", "VASP and our DFT code each calculated the alloy's cell and its end members' again in r²SCAN, with the atoms held. The cell had fewer k-points than for its values, whose error the two codes share.", "VASP's mixing energy is 0.0 meV per atom lower, and its forces on the cell differ by up to 0.01 eV/Å.", "On those k-points the cell's gap is 3.18 eV in VASP, and 3.17 in our DFT code. HSE06 wasn't repeated."], "run_times": {"this_calculation": ["Our DFT code, r²SCAN single point with band energies (96 atoms, 1 k-point, bands at 2 k-points): 19 s on 16 vCPUs (AMD EPYC).", "Our DFT code, r²SCAN single point with band energies, 2 runs (12 atoms, bands at 2 k-points): 9 s (256 k-points) and 9 s (6×6×6 k-mesh) on 4 vCPUs (AMD EPYC)."]}}], "notes_on_the_results": {"notes": ["The valence top has only 20% of its weight near k = (0, 0, 0.67), unlike an end member's, so the gap counts as neither direct nor indirect. It may be narrower in a larger cell.", "The bowing has no value, since a band edge is unlike the end members'. Taken as they stand, the gaps would give 1.75 eV.", "That figure is of the gap from near k = (0, 0, 0.67) to Γ, which is 4.78 eV in YVO4 and 4.23 in BiVO4.", "The structure is the supercell's average, in YVO4's symmetry, and the atoms lie up to 0.07 Å from its sites. A learned potential took the relaxation's first steps, and DFT finished it.", "The formation energy is relative to rhombohedral Bi, hcp Y (ferromagnetic in r²SCAN, unlike the real metal; the moments lower it by about 40 meV per atom), bcc V and O₂ molecules."], "on_the_method": {"known_error": "In our tests on 35 oxides of early transition metals to which it gave over 4 eV, HSE06's gap was always wider than the measured one, mostly an edge of absorption, by 1.0 eV on average."}}, "run_times": {"this_property": ["Our DFT code, r²SCAN single point, 7 runs (12 atoms): from 4 s (4×4×4 k-mesh, spin-polarised) to 10 s (6×6×6 k-mesh) on 4 vCPUs, summing to 49 s.", "Our DFT code, r²SCAN relaxation, 4 runs (12 atoms): from 7 s (4×4×4 k-mesh, 6 steps) to 10 s (4×4×4 k-mesh, 7 steps) on 4 vCPUs, summing to 33 s.", "Our DFT code, r²SCAN relaxation (96 atoms, 2×2×2 k-mesh, 5 steps): 65 s on 16 vCPUs (AMD EPYC).", "Our DFT code, r²SCAN single point with band energies, 8 runs (12 atoms): from 3 s (4×4×4 k-mesh, bands at 9 k-points) to 13 s (4×4×4 k-mesh, bands at 61 k-points) on 4 vCPUs, summing to 62 s.", "Our DFT code, r²SCAN single point with band energies (96 atoms, 1 k-point, bands at 6 k-points): 32 s on 16 vCPUs (AMD EPYC).", "The learned potential PET-OMat, first guess at the structure, which DFT may not use (12 atoms): 11 s on 4 vCPUs (Intel Xeon).", "The learned potential PET-MAD, relaxations of the shaken end members, with the choice of their supercell (96 atoms): 36 s on 4 vCPUs (Intel Xeon).", "Our DFT code, HSE06 single point with band energies, 4 runs (12 atoms, bands at 3 k-points): from 14 s (32 k-points) to 25 s (2×2×2 k-mesh) on 16 vCPUs (AMD EPYC), summing to 78 s.", "icet and the learned potential PET-MAD, search for a special quasirandom structure, and its relaxation to start DFT from (96 atoms): 42 s on 4 vCPUs (Intel Xeon).", "Our DFT code, r²SCAN+SOC single point with band energies, 2 runs (12 atoms, 2×2×2 k-mesh, bands at 3 k-points): 8 to 9 s each on 4 vCPUs (AMD EPYC).", "Our DFT code, HSE06 single point with unfolded bands (96 atoms, 1 k-point, bands at 3 k-points): 17 min on 16 vCPUs (AMD EPYC).", "Together these used 5.6 vCPU-hours.", "Its runs, timed or not, include those on its pure end members."]}}